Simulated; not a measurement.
{"formula": "Ca4SiP4", "space_group": "P-43n", "property": "band gap", "method": {"name": "HSE06, without phonons or spin–orbit coupling, but for the values that name the coupling", "program": "dft", "known_error": "In our tests on 150 semiconductors to which it gave 1 to 4 eV, HSE06 missed the measured gap by 0.3 eV on average, and was up to about 1 eV too narrow in ionic ones."}, "structure": {"cell": {"a": 11.858}, "sites": [["Ca", "8e", 0.1457, 0.1457, 0.1457], ["Ca", "24i", 0.0956, 0.3548, 0.8663], ["Si", "2a", 0, 0, 0], ["Si", "6c", 0.25, 0.5, 0], ["P", "8e", 0.3905, 0.3905, 0.3905], ["P", "24i", 0.1076, 0.3537, 0.6179]], "relaxed_in": "r²SCAN", "starting_structure": "a calculated one from the Materials Project"}, "values": {"band_gap_eV": 1.93, "gap_type": "direct", "valence_top_at": "Γ", "conduction_bottom_at": "Γ", "least_direct_gap_eV": 1.93, "band_gap_with_spin_orbit_eV": 1.91}, "ground_state": {"method": "r²SCAN", "program": "dft", "energy_above_hull_meV_per_atom": 0, "band_gap_eV": 1.51, "magnetic_order": "none"}, "notes_on_the_results": {"notes": ["The gap with spin–orbit coupling is HSE06's, less the 0.02 eV that the coupling takes from the gap in r²SCAN on this structure."]}, "run_times": {"this_property": ["HSE06 single point with band energies (72 atoms, 4 k-points, bands at 2 k-points): 79 s on 32 vCPUs (Intel Xeon).", "r²SCAN+SOC single point with band energies (72 atoms, 2×2×2 k-mesh, with a search for the band edges over many further k-points): 18 min on 16 vCPUs (Intel Xeon).", "Together these used 5.4 vCPU-hours.", "Of these, the runs added for a study of the band edges with spin–orbit coupling (methods run: r²SCAN+SOC) used 4.7 vCPU-hours.", "A calculation may also rest on runs that weren't added for it."]}}